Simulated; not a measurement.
{"step": "NH3* → NH2* + H*", "covered_by": "PhEt*, 2 in the cell, or 1.2 a nm²", "abbreviations": {"PhEt": "ethylbenzene, C8H10"}, "face": "Mo(321)", "about": "Part of a network of reactions for the thermal atomic layer deposition of Mo on itself. The slab was cut from the crystal at rev-vdW-DF2's lattice (a = 3.149 Å), and is 8.2 Å thick, with its lowest 45% of atoms held. It has narrow (110) terraces, between close-packed steps. In rev-vdW-DF2's tests of this slab with Cl, CO and an adatom, a finer k-mesh than the energies' moved an energy of adsorption by up to 0.02 eV (0.9%), a wider cell (where the site was the same) by 0.010 eV (0.5%), and more held layers by 0.007 eV (0.4%), where the percentages are of those energies' mean size.", "method": "Plane-wave PAW DFT in our DFT code. rev-vdW-DF2 made the structures and vibrations, from starts that learned potentials proposed, and r²SCAN+rVV10, optB88-vdW and RPBE are single points on those structures. optB88-vdW is close kin to rev-vdW-DF2, so their agreement shows little. RPBE has no dispersion, so it binds large fragments too weakly, to the slab and to each other. A star marks what is adsorbed. Energies are electronic, with no zero-point energy unless they say so. PET-MAD ran with D3 dispersion. The slab is Mo99, with its lowest 45 atoms held, in a cell of 1.67 nm² by 27.5 Å, with a dipole correction. Its k-mesh is 2×2 shifted for structures and 2×2 shifted for energies, which are extrapolated from a Gaussian smearing of 0.2 eV. Each energy had a search for lower electronic states. rev-vdW-DF2's also tested for a magnet, and the other methods have spin only where it found one. In a bond or a structure the slab's atoms are marked (s) and the layer's (l), and z is from the slab's highest atom under the layer alone. Atoms count as bonded within 1.22 times the sum of their covalent radii plus 0.1 Å, and hollows of different stacking aren't told apart. Wavenumbers are with the slab held still, so by the reduced mass the stretch of a bond to one of its atoms is too low, by up to about half where that atom is much the lighter. The layer is held still too, so the stretch of a heavy atom's bond to one of its light atoms can be several times too low. The layer's copies are spectators, and whatever the equation names is added to them. Every structure has that same count, which stay whole on the slab but are arranged anew, and its energy is taken against the layer alone, as its own search arranged it, which needn't be the lowest way. What is added can squeeze the spectators into the rest of a small cell, which can cost more than on a wide face at this coverage. Only a metal atom that is added, bare or in a complex, may bond to spectators, and not if one of its ligands is their like. Any other bond to one counts as another species, and so as another step. Whether such a layer would form, or last at a process's temperature, isn't tested here. Each reactant and product is at its lowest found, in a cell of its own with the whole layer.", "the_layer_alone_in_rev-vdW-DF2": {"copies_by_their_bonds": {"C to 1 Mo (×2); C to 2 Mo (×4)": 1, "C to 1 Mo (×3); C to 2 Mo (×4); H to 1 Mo": 1}}, "search": "The learned potential PET-MAD began 18 scans and 40 guesses with the bonds half made, tried tops in 112 further arrangements of the spectators, and refined the lowest. DFT tried 3 of its lowest paths, and a lower one may exist. Moves between sites, of the spectators too, are taken to be faster than the step.", "known_errors": ["Against 15 barriers of small molecules on Ru, Rh, Ir and NiAl, derived from measurements (three are those of functionals that match molecular beams, one of them RPBE), the mean absolute error was 0.41 eV (46% of the mean size) in rev-vdW-DF2, 0.50 (55%) in r²SCAN+rVV10, 0.35 (39%) in optB88-vdW and 0.16 (18%) in RPBE. On average rev-vdW-DF2 put the 7 from the gas 0.56 eV (77%) too low, the 5 splittings on the surface 0.29 eV (31%) too low and the 3 recombinations 0.28 eV (22%) too high. In rev-vdW-DF2, 29 differences between them of over 0.2 eV (0.87 on average) were 58% off, and 86% had the right sign. So rev-vdW-DF2 missed our pass mark (0.2 eV and 25%, with differences under 50% off and 85% right in sign). RPBE met it. Trends between faces are barely tested. No measured case had a halogen, a precursor or a large ligand, or was on Mo or a silicide.", "That check is of clean faces. Among spectators only two values were checked, water's binding among O on Ru and CO's barrier to burning among O on Rh (with 0.44 of a layer, against the measured 0.5), and the mean absolute error was 0.18 eV (20% of the mean size) in rev-vdW-DF2, 0.33 (37%) in r²SCAN+rVV10, 0.18 (21%) in optB88-vdW and 0.27 (30%) in RPBE. These are too few for a pass.", "A lower arrangement may exist. A fragment that is no step's reactant has seldom had such a start.", "Of 161 random states and tops on covered faces, a search twice as long from another seed found one lower by over 0.1 eV for 29 (18%), by 1.12 eV at most, and only a higher one for 25. It found one for 1 of the 2 that had none.", "In 14 random cases with no spin in the narrower cells, VASP's r²SCAN+rVV10 gave the saddles' heights over their two ends within 0.008 eV of this program's on average (1.0% of their mean size), and 0.04 eV at worst."], "outcome": "The top is a saddle that was converged on DFT's forces, with a negative curvature along its mode. DFT relaxations from its two sides gave the structures before and after it. Those could stop at 0.05 eV/Å, so either may be a shelf and no true minimum.", "top_above_the_reactants_eV": {"covered": {"rev-vdW-DF2": 0.55, "r²SCAN+rVV10": 0.53, "optB88-vdW": 0.59, "RPBE": 0.79, "range": "0.26 eV, 42% of their mean size (0.06 eV without RPBE)"}, "clean": {"rev-vdW-DF2": 0.65, "r²SCAN+rVV10": 0.62, "optB88-vdW": 0.68, "RPBE": 0.74}}, "top_above_the_free_molecule_eV": {"covered": {"rev-vdW-DF2": -0.45, "r²SCAN+rVV10": -0.57, "optB88-vdW": -0.44, "RPBE": 0.21, "range": "0.78 eV, 187% of their mean size (0.13 eV without RPBE)", "signs": "differ, but only by RPBE's"}, "clean": {"rev-vdW-DF2": -0.54, "r²SCAN+rVV10": -0.67, "optB88-vdW": -0.51, "RPBE": -0.02}}, "top_above_the_products_eV": {"covered": {"rev-vdW-DF2": 2.02, "r²SCAN+rVV10": 2.17, "optB88-vdW": 2.04, "RPBE": 2.11, "range": "0.15 eV, 7% of their mean size (0.15 eV without RPBE)"}, "clean": {"rev-vdW-DF2": 1.95, "r²SCAN+rVV10": 2.09, "optB88-vdW": 1.99, "RPBE": 1.98}}, "reaction_energy_eV": {"covered": {"rev-vdW-DF2": -1.47, "r²SCAN+rVV10": -1.64, "optB88-vdW": -1.45, "RPBE": -1.32, "range": "0.32 eV, 22% of their mean size (0.19 eV without RPBE)", "signs": "agree"}, "clean": {"rev-vdW-DF2": -1.3, "r²SCAN+rVV10": -1.47, "optB88-vdW": -1.31, "RPBE": -1.24}}, "rise_of_the_top_from_the_clean_face_eV": {"rev-vdW-DF2": 0.09, "r²SCAN+rVV10": 0.1, "optB88-vdW": 0.07, "RPBE": 0.23, "range": "0.16 eV, 131% of their mean size (0.03 eV without RPBE)", "signs": "agree"}, "rates": {"about": "By transition-state theory, at kT/h over the highest in free energy of the top and the two sides, with no tunnelling, diffusion or count of equivalent paths. Where two fragments meet, a constant is per site, and is to be multiplied by both coverages. The adsorbate's atoms vibrate harmonically on a rigid slab, with imaginary modes and those under 50 cm⁻¹ raised to that, which understates the entropy of what is loosely bound. They leave out the layer's own vibrations and the entropy of its arrangements.", "°C": [200, 300, 400], "forward": {"rev-vdW-DF2_zero_point_change_to_the_top_eV": -0.16, "rev-vdW-DF2_prefactor_over_the_top_at_300_°C_per_s": "5.6e+11", "log10_rate_constant_per_s": {"rev-vdW-DF2": [7.6, 8.3, 8.8], "r²SCAN+rVV10": [7.8, 8.5, 9.0], "optB88-vdW": [7.2, 8.0, 8.5], "RPBE": [5.1, 6.2, 7.1], "range": [2.7, 2.3, 1.9], "range_without_RPBE": [0.6, 0.5, 0.5]}}, "backward": {"rev-vdW-DF2_zero_point_change_to_the_top_eV": -0.02, "rev-vdW-DF2_prefactor_over_the_top_at_300_°C_per_s": "1.2e+13", "log10_rate_constant_per_s": {"rev-vdW-DF2": [-8.3, -4.5, -1.9], "r²SCAN+rVV10": [-9.9, -5.8, -3.0], "optB88-vdW": [-8.5, -4.7, -2.0], "RPBE": [-9.2, -5.3, -2.5], "range": [1.6, 1.3, 1.1], "range_without_RPBE": [1.6, 1.3, 1.1]}}, "from_the_gas": {"about": "Of an ideal gas that is trapped at every collision, and then either leaves or takes this step, on 15 sites a nm². It assumes a free way to where the path begins, which may be a ready hole in the layer, so the real chance may be orders of magnitude lower.", "collisions_per_site_and_s_at_10_Pa": [20000.0, 18000.0, 16000.0], "log10_chance_per_collision_if_the_way_in_is_free": {"rev-vdW-DF2": [0.0, 0.0, 0.0], "r²SCAN+rVV10": [0.0, 0.0, 0.0], "optB88-vdW": [0.0, 0.0, 0.0], "RPBE": [-4.5, -4.2, -3.9], "range": [4.5, 4.2, 3.9], "range_without_RPBE": [0.0, 0.0, 0.0]}}}, "in_rev-vdW-DF2": {"apart": {"NH3*": "N to 1 Mo", "H*": "H to 2 Mo", "NH2*": "N to 2 Mo"}, "along_the_path": {"before": {"eV_against_the_top_on_the_structures_mesh": -0.54, "parting_N1–H3_Å": 1.02, "bonded": "N to 1 Mo"}, "top": {"eV_against_the_top_on_the_structures_mesh": 0.0, "parting_N1–H3_Å": 1.36, "bonded": "N to 2 Mo; H to 1 Mo"}, "after": {"eV_against_the_top_on_the_structures_mesh": -1.97, "parting_N1–H3_Å": 2.81, "bonded": "N to 2 Mo; H to 2 Mo"}}, "at_the_top": {"bonds_to_the_slab_Å": {"N1–Mo(s)": [2.25, 2.3], "H3–Mo(s)": [1.88]}, "own_bonds_Å": {"N1–H2": 1.03, "N1–H4": 1.03}, "bader_charge_e": -0.31, "bader_charges_e": {"N1": -1.09, "H2": 0.38, "H3": 0.03, "H4": 0.38}, "work_function_eV": {"the_layer_alone": 3.6, "with_it": 3.53}, "wavenumbers_cm-1": "1244i 94 223 403 424 546 893 1063 1454 1532 3323 3407", "to_the_nearest_spectators_Å": ["H3–H(l) 2.94", "H2–H(l) 3.20"], "structure_Å": "N1 0.00 0.00 1.74; H2 -0.59 0.72 2.17; H3 1.18 0.67 1.78; H4 0.22 -0.71 2.45; Mo(s) -1.08 -0.89 -0.03; Mo(s) 1.34 0.44 -0.08; H(l) 0.60 3.54 1.52; H(l) -3.65 1.67 2.13"}}, "notes": ["Some of the clean face's values are from a cell of another width."], "doubts": ["The barrier to getting through the layer from the gas has no estimate here, and may be what limits this step."], "run_times": ["a search for a fragment's layers with the learned potential PET-MAD (225 atoms): 5,498 s on 16 vCPUs (AMD EPYC).", "anneals by molecular dynamics, and relaxations with a learned potential, and not DFT (135 atoms): 91 s on one shared H100.", "relaxations with a learned potential, and not DFT (135 atoms): 1 s on one shared H100.", "rev-vdW-DF2 relaxation of a slab in our DFT code, 4 runs (135 atoms): 321 to 758 s each on 16 vCPUs (AMD EPYC, Intel Xeon).", "rev-vdW-DF2 single point on a slab in our DFT code, with a search for lower electronic states, 3 runs (135 to 139 atoms): 79 to 1,376 s each on 16 vCPUs (AMD EPYC, Intel Xeon).", "a search for a fragment's poses with the learned potential PET-MAD (103 atoms): 135 s on 16 vCPUs (Intel Xeon).", "a search for a step's saddles with the learned potential PET-MAD, 2 runs (103 to 139 atoms): 880 to 1,554 s each on 16 vCPUs (AMD EPYC, Intel Xeon).", "a search for a fragment's poses among spectators with the learned potential PET-MAD (139 atoms): 478 s on 16 vCPUs (AMD EPYC).", "rev-vdW-DF2 search for a saddle and its ends in our DFT code, with the learned potential PET-MAD choosing the steps (139 atoms): 7,851 s on 16 vCPUs (Intel Xeon).", "r²SCAN+rVV10 single point on a slab in our DFT code, with a search for lower electronic states, 2 runs (135 to 139 atoms): 359 to 502 s each on 16 vCPUs (AMD EPYC).", "optB88-vdW single point on a slab in our DFT code, with a search for lower electronic states, 2 runs (135 to 139 atoms): 80 to 86 s each on 16 vCPUs (AMD EPYC).", "RPBE single point on a slab in our DFT code, with a search for lower electronic states, 2 runs (135 to 139 atoms): 60 to 84 s each on 16 vCPUs (AMD EPYC, Intel Xeon).", "rev-vdW-DF2 force constants of an adsorbate by finite differences in our DFT code (139 atoms): 3,235 s on 16 vCPUs (Intel Xeon)."]}